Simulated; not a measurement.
{"formula": "Pb8Cd(BO3)6", "space_group": "R-3", "property": "band gap", "method": {"name": "HSE06, without phonons or spin–orbit coupling, but for the values that name the coupling", "program": "dft"}, "notes": ["The change that spin–orbit coupling makes to the gap is from HSE06 made self-consistent with it.", "Coordinates of k are in the reciprocal axes of the conventional cell."], "values": {"band_gap_eV": 4.04, "gap_type": "indirect", "valence_top_at": "zone-boundary point k = (0, 0, 1.5)", "conduction_bottom_at": "zone-boundary point k = (0.5, 0, 0.5)", "least_direct_gap_eV": 4.13, "least_direct_gap_at": "zone-boundary point k = (0.5, 0, 0.5)", "band_gap_with_spin_orbit_eV": 3.94, "least_direct_gap_with_spin_orbit_eV": 4.02}, "structure": {"cell": {"a": 9.663, "c": 18.884}, "sites": [["Pb", "6c", 0, 0, 0.1901], ["Pb", "18f", 0.0299, 0.2713, 0.5827], ["Cd", "3a", 0, 0, 0], ["B", "18f", 0.0132, 0.6031, 0.5694], ["O", "18f", 0.0018, 0.4025, 0.1317], ["O", "18f", 0.0323, 0.1953, 0.0778], ["O", "18f", 0.0672, 0.5581, 0.4155]], "relaxed_in": "r²SCAN", "starting_structure": "a calculated one from the Materials Cloud three-dimensional crystals database, as copied in the data set Massive Atomic Diversity"}, "ground_state": {"method": "r²SCAN", "program": "dft", "energy_above_hull_meV_per_atom": 1, "band_gap_eV": 3.32, "band_gap_with_spin_orbit_eV": 3.22, "magnetic_order": "none"}, "notes_on_the_results": {"on_the_method": {"known_error": "In our tests on crystals other than halides to which it gave 4 to 6 eV, HSE06 missed 14 measured band gaps by 0.4 eV on average, nearly always too narrow, and 28 edges of absorption by as much, either way."}}, "run_times": {"this_property": ["HSE06 single point with band energies, 2 runs (33 atoms, bands at 3 k-points): 45 s (9 k-points) and 57 s (16 k-points) on 16 vCPUs (AMD EPYC).", "HSE06+SOC single point with band energies (33 atoms, 9 k-points, bands at 3 k-points): 2.4 min on 32 vCPUs (AMD EPYC).", "Together these used 1.7 vCPU-hours."]}}